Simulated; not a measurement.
{"formula": "Ba2RhRuO6", "space_group": "C2/m", "property": "effective masses", "method": {"name": "r²SCAN without spin–orbit coupling or phonons, as the bare bands' conductivity masses, averaged over each edge's carriers at 300 K", "program": "The DFT code and BoltzTraP2 26.3.1"}, "notes": ["A carrier's mass is the harmonic mean over directions.", "The distance to the next band is the least at one k-point, among the states within 0.1 eV of the edge.", "A density-of-states mass is that of one band with both spins which would hold as many carriers.", "The moments are held in their order, which a real crystal may have lost at 300 K. Another order, even of nearly the same energy, can halve or double a heavy mass.", "Coordinates of k are in the reciprocal axes of the conventional cell.", "The remaining notes are on the crystal's structure and ground state.", "r²SCAN can choose the wrong magnetic order, or give one to a crystal that really has none."], "caution": "Some of these results are doubtful; see the notes after them.", "structure": {"cell": {"a": 9.966, "b": 5.74, "c": 10.118, "beta": 108.07}, "sites": [["Ba", "4i", 0.1202, 0, 0.3739], ["Ba", "4i", 0.294, 0, 0.8664], ["Rh", "4i", 0.4035, 0, 0.2304], ["Ru", "2a", 0, 0, 0], ["Ru", "2d", 0, 0.5, 0.5], ["O", "4i", 0.188, 0, 0.141], ["O", "4i", 0.396, 0, 0.6382], ["O", "8j", 0.0637, 0.2406, 0.8954], ["O", "8j", 0.1209, 0.2697, 0.6271]], "relaxed_in": "r²SCAN", "starting_structure": "a calculated one from the Alexandria database"}, "values": {"electron_mass_mₑ": 7.9, "electron_masses_by_direction_mₑ": {"at 2° from a": 6.0, "along b": 6.8, "at 2° from the normal to the ab plane": 16}, "electron_density_of_states_mass_mₑ": 6.5, "effective_density_of_conduction_states_at_300_K_per_cm3": 4.2e+20, "conduction_bottom_at": "zone-boundary point k = (0.5, 0.5, 0)", "distance_to_the_next_conduction_band_of_its_spin_eV": 0.04, "distance_to_the_conduction_bottom_of_the_other_spin_eV": 0.37, "hole_mass_mₑ": 1.6, "hole_masses_by_direction_mₑ": {"at 7° from the normal to the ab plane": 1.1, "along b": 2.0, "at 7° from a": 2.5}, "hole_density_of_states_mass_mₑ": 1.4, "effective_density_of_valence_states_at_300_K_per_cm3": 4e+19, "valence_top_at": "zone-boundary point k = (0, 0, 0.5)", "distance_to_the_next_valence_band_of_its_spin_eV": 0.0, "distance_to_the_valence_top_of_the_other_spin_eV": 0.17}, "ground_state": {"method": "r²SCAN", "program": "dft", "energy_above_hull_meV_per_atom": 0, "magnetic_order": "ferrimagnetic"}, "notes_on_the_results": {"notes": ["The gap of these bands, 0.35 eV, is well under HSE06's, 1.46, but HSE06 can overstate the gaps of such compounds, so either may be the nearer.", "The real crystal may be a metal, without these band edges.", "The remaining notes are on the crystal's structure and ground state.", "The crystal's relaxation began in space group R-3m with 20 atoms in the primitive cell, and didn't keep that symmetry.", "Without a U, the gap in r²SCAN of a compound with moments on an open d shell can be several times too narrow.", "The ground state leaves out spin–orbit coupling, which is strong on Ru, and can change or remove the moments, and with them the order and any gap."], "on_the_method": {"known_error": "We have no test on magnets or on bands as narrow as its electrons', whose masses depend strongly on the functional, and whose real carriers often hop as small polarons."}}, "run_times": {"this_property": ["r²SCAN single point with band energies, 5 runs (20 atoms, 160 k-points, spin-polarised): from 27 s (bands at 60 k-points) to 77 s (bands at 320 k-points) on 16 vCPUs (AMD EPYC), summing to 4.3 min.", "BoltzTraP2, band interpolation and Boltzmann transport (20 atoms, 11 bands, 459 irreducible k-points): 9 s on 4 vCPUs (AMD EPYC).", "Together these used 69 vCPU-minutes."]}}